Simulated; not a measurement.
{"series": "Ions by the loss of H from MH3, in the gas", "what_changes": "the central atom, M", "about": "These values are gathered from the members' own records, and the series may have further members that aren't given here. A pair of members is compared in the methods that have both. The methods disagree on it if two put it in opposite orders, each by more than any stated margin, and it's otherwise too close to tell if one is within that margin. Signs are counted likewise. A percentage is null where the mean size is within the margin. Agreement between methods doesn't show that they're right.", "quantities": [{"quantity": "the threshold at 0 K of dissociative attachment, with the electron on what is lost, in eV", "methods_and_checks": ["A threshold is the least energy that an electron has to bring for the parts at rest, with no barrier or resonance calculated, and a negative one means that the step gives out energy. Single points in PySCF, in a triple-zeta basis with diffuse functions (quadruple zeta for CCSD(T)), on ωB97X-D3(BJ) structures, with a shared spin–orbit shift and, unless the value is vertical, zero-point energy. A member may never have been made. Each ion has the lowest form that any start reached. Other isomers weren't searched for, and may lie lower. Thresholds of attachment aren't checked against measurements."], "members": [{"member": "e⁻ + ScH3 → ScH2 + H⁻", "ωB97M-V": 2.22, "PBE0-D3(BJ)": 2.26, "r²SCAN-D4": 2.23, "B2GP-PLYP-D3(BJ)": 2.44, "CCSD(T)": 2.39}, {"member": "e⁻ + YH3 → YH2 + H⁻", "ωB97M-V": 2.35, "PBE0-D3(BJ)": 2.31, "r²SCAN-D4": 2.25, "B2GP-PLYP-D3(BJ)": 2.45, "CCSD(T)": 2.37}, {"member": "e⁻ + LaH3 → LaH2 + H⁻", "ωB97M-V": 2.23, "PBE0-D3(BJ)": 2.2, "r²SCAN-D4": 2.12, "B2GP-PLYP-D3(BJ)": 2.28, "CCSD(T)": 2.18}, {"member": "e⁻ + LuH3 → LuH2 + H⁻", "ωB97M-V": 2.37, "PBE0-D3(BJ)": 2.3, "r²SCAN-D4": 2.28, "B2GP-PLYP-D3(BJ)": 2.44, "CCSD(T)": 2.37}, {"member": "e⁻ + TiH3 → TiH2 + H⁻", "ωB97M-V": 1.76, "PBE0-D3(BJ)": 1.83, "r²SCAN-D4": 1.85, "B2GP-PLYP-D3(BJ)": 1.95, "CCSD(T)": 1.93}, {"member": "e⁻ + ZrH3 → ZrH2 + H⁻", "ωB97M-V": 2.36, "PBE0-D3(BJ)": 2.36, "r²SCAN-D4": 2.29, "B2GP-PLYP-D3(BJ)": 2.54, "CCSD(T)": 2.43}, {"member": "e⁻ + HfH3 → HfH2 + H⁻", "note": "In ωB97M-V, HfH2 is a mixture of spins (⟨S²⟩ is 0.32, against 0.00 for a pure singlet), and no energy is corrected for that.", "ωB97M-V": 2.38, "PBE0-D3(BJ)": 2.53, "r²SCAN-D4": 2.51, "B2GP-PLYP-D3(BJ)": 2.65, "CCSD(T)": 2.4}, {"member": "e⁻ + VH3 → VH2 + H⁻", "ωB97M-V": 1.44, "PBE0-D3(BJ)": 1.54, "r²SCAN-D4": 1.63, "B2GP-PLYP-D3(BJ)": 1.62, "CCSD(T)": 1.58}, {"member": "e⁻ + NbH3 → NbH2 + H⁻", "note": "NbH3 keeps 1 imaginary mode, of up to 93i cm⁻¹, which pushing the atoms that way didn't remove.", "ωB97M-V": 2.02, "PBE0-D3(BJ)": 2.04, "r²SCAN-D4": 1.99, "B2GP-PLYP-D3(BJ)": 2.16, "CCSD(T)": 2.01}, {"member": "e⁻ + TaH3 → TaH2 + H⁻", "note": "The doublet of TaH2 lies too close to its quartet to be sure of its spin.", "ωB97M-V": 2.45, "PBE0-D3(BJ)": 2.47, "r²SCAN-D4": 2.44, "B2GP-PLYP-D3(BJ)": 2.65, "CCSD(T)": 2.48}, {"member": "e⁻ + MoH3 → MoH2 + H⁻", "ωB97M-V": 1.69, "PBE0-D3(BJ)": 1.75, "r²SCAN-D4": 1.76, "B2GP-PLYP-D3(BJ)": 1.86, "CCSD(T)": 1.69}, {"member": "e⁻ + WH3 → WH2 + H⁻", "ωB97M-V": 2.17, "PBE0-D3(BJ)": 2.21, "r²SCAN-D4": 2.21, "B2GP-PLYP-D3(BJ)": 2.35, "CCSD(T)": 2.15}, {"member": "e⁻ + ReH3 → ReH2 + H⁻", "note": "The triplet of ReH3 lies too close to its quintet to be sure of its spin. The quartet of ReH2 lies too close to its sextet to be sure of its spin.", "ωB97M-V": 1.9, "PBE0-D3(BJ)": 2.01, "r²SCAN-D4": 2.04, "B2GP-PLYP-D3(BJ)": 2.09, "CCSD(T)": 1.84}, {"member": "e⁻ + RuH3 → RuH2 + H⁻", "ωB97M-V": 1.74, "PBE0-D3(BJ)": 1.84, "r²SCAN-D4": 1.95, "B2GP-PLYP-D3(BJ)": 1.95, "CCSD(T)": 1.85}, {"member": "e⁻ + OsH3 → OsH2 + H⁻", "ωB97M-V": 2.2, "PBE0-D3(BJ)": 2.33, "r²SCAN-D4": 2.36, "B2GP-PLYP-D3(BJ)": 2.42, "CCSD(T)": 2.27}, {"member": "e⁻ + RhH3 → RhH2 + H⁻", "ωB97M-V": 2.04, "PBE0-D3(BJ)": 2.15, "r²SCAN-D4": 2.25, "B2GP-PLYP-D3(BJ)": 2.36, "CCSD(T)": 2.22}, {"member": "e⁻ + IrH3 → IrH2 + H⁻", "ωB97M-V": 2.34, "PBE0-D3(BJ)": 2.49, "r²SCAN-D4": 2.52, "B2GP-PLYP-D3(BJ)": 2.62, "CCSD(T)": 2.5}, {"member": "e⁻ + BH3 → BH2 + H⁻", "ωB97M-V": 3.76, "PBE0-D3(BJ)": 3.73, "r²SCAN-D4": 3.6, "B2GP-PLYP-D3(BJ)": 3.9, "CCSD(T)": 3.75}, {"member": "e⁻ + AlH3 → AlH2 + H⁻", "ωB97M-V": 2.88, "PBE0-D3(BJ)": 2.79, "r²SCAN-D4": 2.73, "B2GP-PLYP-D3(BJ)": 3.0, "CCSD(T)": 2.88}, {"member": "e⁻ + GaH3 → GaH2 + H⁻", "ωB97M-V": 2.64, "PBE0-D3(BJ)": 2.69, "r²SCAN-D4": 2.63, "B2GP-PLYP-D3(BJ)": 2.85, "CCSD(T)": 2.72}, {"member": "e⁻ + InH3 → InH2 + H⁻", "ωB97M-V": 2.3, "PBE0-D3(BJ)": 2.33, "r²SCAN-D4": 2.25, "B2GP-PLYP-D3(BJ)": 2.44, "CCSD(T)": 2.32}, {"member": "e⁻ + CH3 → CH2 + H⁻", "ωB97M-V": 3.95, "PBE0-D3(BJ)": 4.04, "r²SCAN-D4": 3.94, "B2GP-PLYP-D3(BJ)": 4.16, "CCSD(T)": 3.98}, {"member": "e⁻ + SiH3 → SiH2 + H⁻", "ωB97M-V": 2.05, "PBE0-D3(BJ)": 2.45, "r²SCAN-D4": 2.54, "B2GP-PLYP-D3(BJ)": 2.44, "CCSD(T)": 2.21}, {"member": "e⁻ + GeH3 → GeH2 + H⁻", "ωB97M-V": 1.6, "PBE0-D3(BJ)": 1.87, "r²SCAN-D4": 1.93, "B2GP-PLYP-D3(BJ)": 1.9, "CCSD(T)": 1.72}, {"member": "e⁻ + SnH3 → SnH2 + H⁻", "ωB97M-V": 1.27, "PBE0-D3(BJ)": 1.45, "r²SCAN-D4": 1.48, "B2GP-PLYP-D3(BJ)": 1.43, "CCSD(T)": 1.29}, {"member": "e⁻ + PbH3 → PbH2 + H⁻", "ωB97M-V": 0.6, "PBE0-D3(BJ)": 0.75, "r²SCAN-D4": 0.76, "B2GP-PLYP-D3(BJ)": 0.7, "CCSD(T)": 0.58}, {"member": "e⁻ + NH3 → NH2 + H⁻", "ωB97M-V": 3.78, "PBE0-D3(BJ)": 3.83, "r²SCAN-D4": 3.68, "B2GP-PLYP-D3(BJ)": 3.94, "CCSD(T)": 3.81}, {"member": "e⁻ + PH3 → PH2 + H⁻", "ωB97M-V": 2.74, "PBE0-D3(BJ)": 2.78, "r²SCAN-D4": 2.67, "B2GP-PLYP-D3(BJ)": 2.87, "CCSD(T)": 2.75}, {"member": "e⁻ + AsH3 → AsH2 + H⁻", "ωB97M-V": 2.33, "PBE0-D3(BJ)": 2.45, "r²SCAN-D4": 2.38, "B2GP-PLYP-D3(BJ)": 2.52, "CCSD(T)": 2.39}, {"member": "e⁻ + SbH3 → SbH2 + H⁻", "ωB97M-V": 2.01, "PBE0-D3(BJ)": 2.13, "r²SCAN-D4": 2.05, "B2GP-PLYP-D3(BJ)": 2.19, "CCSD(T)": 2.05}, {"member": "e⁻ + BiH3 → BiH2 + H⁻", "ωB97M-V": 1.71, "PBE0-D3(BJ)": 1.84, "r²SCAN-D4": 1.75, "B2GP-PLYP-D3(BJ)": 1.87, "CCSD(T)": 1.72}], "agreement": {"margin": 0.05, "all methods": {"on_each_member's_sign": {"agree": 31, "disagree": 0}, "on_each_pair's_order": {"agree": 379, "disagree": 26, "too_close_to_tell": 60}}, "PBE0-D3(BJ) against ωB97M-V": {"on_each_member's_sign": {"agree": 31, "disagree": 0}, "on_each_pair's_order": {"agree": 400, "disagree": 10, "too_close_to_tell": 55}, "mean_difference": 0.0797, "mean_absolute_difference_as_percent_of_the_mean_size": 4.3, "mean_absolute_difference_in_changes_between_members_as_percent_of_their_mean_size": 14.2}, "r²SCAN-D4 against ωB97M-V": {"on_each_member's_sign": {"agree": 31, "disagree": 0}, "on_each_pair's_order": {"agree": 388, "disagree": 21, "too_close_to_tell": 56}, "mean_difference": 0.0577, "mean_absolute_difference_as_percent_of_the_mean_size": 5.4, "mean_absolute_difference_in_changes_between_members_as_percent_of_their_mean_size": 22.4}, "B2GP-PLYP-D3(BJ) against ωB97M-V": {"on_each_member's_sign": {"agree": 31, "disagree": 0}, "on_each_pair's_order": {"agree": 406, "disagree": 4, "too_close_to_tell": 55}, "mean_difference": 0.186, "mean_absolute_difference_as_percent_of_the_mean_size": 8.3, "mean_absolute_difference_in_changes_between_members_as_percent_of_their_mean_size": 10.7}, "CCSD(T) against ωB97M-V": {"on_each_member's_sign": {"agree": 31, "disagree": 0}, "on_each_pair's_order": {"agree": 409, "disagree": 4, "too_close_to_tell": 52}, "mean_difference": 0.05, "mean_absolute_difference_as_percent_of_the_mean_size": 2.7, "mean_absolute_difference_in_changes_between_members_as_percent_of_their_mean_size": 10.5}}}, {"quantity": "the threshold at 0 K of dissociative ionisation, in eV", "methods_and_checks": ["A threshold is the least energy that an electron has to bring for the parts at rest, with no barrier or resonance calculated, and a negative one means that the step gives out energy. Single points in PySCF, in a triple-zeta basis with diffuse functions (quadruple zeta for CCSD(T)), on ωB97X-D3(BJ) structures, with a shared spin–orbit shift and, unless the value is vertical, zero-point energy. A member may never have been made. Each ion has the lowest form that any start reached. Other isomers weren't searched for, and may lie lower. The check that follows covers only the members that are marked as within it. On 16 measured thresholds of dissociative ionisation (of halomethanes, three hydrides and three carbonyls), ωB97M-V is off by a mean of 0.25 eV (2.1%), which passes the limit of 3% that was set beforehand, as do its trends."], "members": [{"member": "e⁻ + ScH3 → ScH2⁺ + H + 2 e⁻", "note": "The methods disagree on the spin of ScH2⁺: the triplet is lower in PBE0-D3(BJ), by up to 0.02 eV. The relaxed ScH2⁺ is taken as the singlet in every method.", "ωB97M-V": 9.68, "PBE0-D3(BJ)": 9.58, "r²SCAN-D4": 9.63, "B2GP-PLYP-D3(BJ)": 9.68, "CCSD(T)": 9.81}, {"member": "e⁻ + YH3 → YH2⁺ + H + 2 e⁻", "ωB97M-V": 9.26, "PBE0-D3(BJ)": 9.11, "r²SCAN-D4": 9.16, "B2GP-PLYP-D3(BJ)": 9.16, "CCSD(T)": 9.29}, {"member": "e⁻ + LuH3 → LuH2⁺ + H + 2 e⁻", "ωB97M-V": 9.53, "PBE0-D3(BJ)": 9.37, "r²SCAN-D4": 9.48, "B2GP-PLYP-D3(BJ)": 9.35, "CCSD(T)": 9.47}, {"member": "e⁻ + TiH3 → TiH2⁺ (rearranged) + H + 2 e⁻", "note": "TiH2⁺ has 1 new H–H contact at a bonding distance (0.77 Å). So this value isn't comparable with an intact ion's.", "ωB97M-V": 9.43, "PBE0-D3(BJ)": 9.26, "r²SCAN-D4": 9.43, "B2GP-PLYP-D3(BJ)": 9.28, "CCSD(T)": 9.76}, {"member": "e⁻ + ZrH3 → ZrH2⁺ + H + 2 e⁻", "ωB97M-V": 9.99, "PBE0-D3(BJ)": 9.98, "r²SCAN-D4": 10.12, "B2GP-PLYP-D3(BJ)": 10.01, "CCSD(T)": 10.12}, {"member": "e⁻ + HfH3 → HfH2⁺ + H + 2 e⁻", "ωB97M-V": 10.21, "PBE0-D3(BJ)": 10.14, "r²SCAN-D4": 10.27, "B2GP-PLYP-D3(BJ)": 10.12, "CCSD(T)": 10.21}, {"member": "e⁻ + VH3 → VH2⁺ (rearranged) + H + 2 e⁻", "note": "VH2⁺ has 1 new H–H contact at a bonding distance (0.77 Å). So this value isn't comparable with an intact ion's. In B2GP-PLYP-D3(BJ), VH2⁺ slid away from the electronic state that it started in.", "ωB97M-V": 9.02, "PBE0-D3(BJ)": 8.88, "r²SCAN-D4": 9.25, "B2GP-PLYP-D3(BJ)": 8.75, "CCSD(T)": 9.18}, {"member": "e⁻ + NbH3 → NbH2⁺ (rearranged) + H + 2 e⁻", "note": "NbH2⁺ has 1 new H–H contact at a bonding distance (0.78 Å). So this value isn't comparable with an intact ion's. NbH3 keeps 1 imaginary mode, of up to 93i cm⁻¹, which pushing the atoms that way didn't remove.", "ωB97M-V": 9.8, "PBE0-D3(BJ)": 9.69, "r²SCAN-D4": 9.85, "B2GP-PLYP-D3(BJ)": 9.69, "CCSD(T)": 9.84}, {"member": "e⁻ + TaH3 → TaH2⁺ + H + 2 e⁻", "ωB97M-V": 10.55, "PBE0-D3(BJ)": 10.52, "r²SCAN-D4": 10.6, "B2GP-PLYP-D3(BJ)": 10.45, "CCSD(T)": 10.55}, {"member": "e⁻ + MoH3 → MoH2⁺ (rearranged) + H + 2 e⁻", "note": "MoH2⁺ has 1 new H–H contact at a bonding distance (0.77 Å). So this value isn't comparable with an intact ion's.", "ωB97M-V": 9.45, "PBE0-D3(BJ)": 9.45, "r²SCAN-D4": 9.76, "B2GP-PLYP-D3(BJ)": 9.33, "CCSD(T)": 9.43}, {"member": "e⁻ + WH3 → WH2⁺ (rearranged) + H + 2 e⁻", "note": "WH2⁺ has 1 new H–H contact at a bonding distance (0.80 Å). So this value isn't comparable with an intact ion's.", "ωB97M-V": 11.24, "PBE0-D3(BJ)": 11.12, "r²SCAN-D4": 11.31, "B2GP-PLYP-D3(BJ)": 11.12, "CCSD(T)": 11.06}, {"member": "e⁻ + ReH3 → ReH2⁺ + H + 2 e⁻", "note": "The triplet of ReH3 lies too close to its quintet to be sure of its spin.", "ωB97M-V": 10.23, "PBE0-D3(BJ)": 10.14, "r²SCAN-D4": 10.23, "B2GP-PLYP-D3(BJ)": 10.08, "CCSD(T)": 10.15}, {"member": "e⁻ + RuH3 → RuH2⁺ (rearranged) + H + 2 e⁻", "note": "RuH2⁺ has 1 new H–H contact at a bonding distance (0.82 Å). So this value isn't comparable with an intact ion's.", "ωB97M-V": 9.82, "PBE0-D3(BJ)": 9.87, "r²SCAN-D4": 10.31, "B2GP-PLYP-D3(BJ)": 9.8, "CCSD(T)": 9.99}, {"member": "e⁻ + OsH3 → OsH2⁺ + H + 2 e⁻", "ωB97M-V": 11.3, "PBE0-D3(BJ)": 11.25, "r²SCAN-D4": 11.52, "B2GP-PLYP-D3(BJ)": 11.26, "CCSD(T)": 11.29}, {"member": "e⁻ + IrH3 → IrH2⁺ + H + 2 e⁻", "ωB97M-V": 11.84, "PBE0-D3(BJ)": 11.84, "r²SCAN-D4": 12.0, "B2GP-PLYP-D3(BJ)": 11.93, "CCSD(T)": 12.0}, {"member": "e⁻ + BH3 → BH2⁺ + H + 2 e⁻", "ωB97M-V": 12.68, "PBE0-D3(BJ)": 12.74, "r²SCAN-D4": 12.83, "B2GP-PLYP-D3(BJ)": 12.61, "CCSD(T)": 12.69}, {"member": "e⁻ + AlH3 → AlH2⁺ + H + 2 e⁻", "ωB97M-V": 10.61, "PBE0-D3(BJ)": 10.59, "r²SCAN-D4": 10.69, "B2GP-PLYP-D3(BJ)": 10.57, "CCSD(T)": 10.69}, {"member": "e⁻ + GaH3 → GaH2⁺ + H + 2 e⁻", "ωB97M-V": 10.36, "PBE0-D3(BJ)": 10.32, "r²SCAN-D4": 10.47, "B2GP-PLYP-D3(BJ)": 10.31, "CCSD(T)": 10.44}, {"member": "e⁻ + InH3 → InH2⁺ + H + 2 e⁻", "ωB97M-V": 9.72, "PBE0-D3(BJ)": 9.62, "r²SCAN-D4": 9.72, "B2GP-PLYP-D3(BJ)": 9.6, "CCSD(T)": 9.72}, {"member": "e⁻ + CH3 → CH2⁺ + H + 2 e⁻", "ωB97M-V": 14.99, "PBE0-D3(BJ)": 15.1, "r²SCAN-D4": 15.22, "B2GP-PLYP-D3(BJ)": 14.92, "CCSD(T)": 15.04}, {"member": "e⁻ + SiH3 → SiH2⁺ + H + 2 e⁻", "ωB97M-V": 11.86, "PBE0-D3(BJ)": 11.96, "r²SCAN-D4": 12.09, "B2GP-PLYP-D3(BJ)": 11.85, "CCSD(T)": 12.03}, {"member": "e⁻ + GeH3 → GeH2⁺ (as loosely held pieces) + H + 2 e⁻", "note": "GeH2⁺ has 2 stretched or broken Ge–H bonds (2.19 Å) and 1 new H–H contact at a bonding distance (0.77 Å). Without the long bonds, its pieces are Ge (Hirshfeld charge +0.82) and H2 (Hirshfeld charge +0.18). So this value isn't comparable with an intact ion's.", "ωB97M-V": 11.1, "PBE0-D3(BJ)": 11.25, "r²SCAN-D4": 11.51, "B2GP-PLYP-D3(BJ)": 11.15, "CCSD(T)": 11.33}, {"member": "e⁻ + SnH3 → SnH2⁺ (as loosely held pieces) + H + 2 e⁻", "note": "SnH2⁺ has 2 stretched or broken Sn–H bonds (2.47 Å) and 1 new H–H contact at a bonding distance (0.76 Å). Without the long bonds, its pieces are Sn (Hirshfeld charge +0.86) and H2 (Hirshfeld charge +0.14). So this value isn't comparable with an intact ion's.", "ωB97M-V": 9.75, "PBE0-D3(BJ)": 9.78, "r²SCAN-D4": 9.97, "B2GP-PLYP-D3(BJ)": 9.56, "CCSD(T)": 9.76}, {"member": "e⁻ + PbH3 → PbH2⁺ (as loosely held pieces) + H + 2 e⁻", "note": "PbH2⁺ has 2 stretched or broken Pb–H bonds (2.53, 2.54 Å) and 1 new H–H contact at a bonding distance (0.76 Å). Without the long bonds, its pieces are Pb (Hirshfeld charge +0.88) and H2 (Hirshfeld charge +0.12). So this value isn't comparable with an intact ion's.", "ωB97M-V": 8.08, "PBE0-D3(BJ)": 8.1, "r²SCAN-D4": 8.22, "B2GP-PLYP-D3(BJ)": 7.79, "CCSD(T)": 7.99}, {"member": "e⁻ + NH3 → NH2⁺ + H + 2 e⁻", "note": "It's within the check.", "ωB97M-V": 15.65, "PBE0-D3(BJ)": 15.51, "r²SCAN-D4": 15.44, "B2GP-PLYP-D3(BJ)": 15.53, "CCSD(T)": 15.66}, {"member": "e⁻ + PH3 → PH2⁺ + H + 2 e⁻", "ωB97M-V": 13.18, "PBE0-D3(BJ)": 13.35, "r²SCAN-D4": 13.51, "B2GP-PLYP-D3(BJ)": 13.18, "CCSD(T)": 13.26}, {"member": "e⁻ + AsH3 → AsH2⁺ + H + 2 e⁻", "note": "It's within the check.", "ωB97M-V": 12.41, "PBE0-D3(BJ)": 12.53, "r²SCAN-D4": 12.72, "B2GP-PLYP-D3(BJ)": 12.38, "CCSD(T)": 12.46}, {"member": "e⁻ + SbH3 → SbH2⁺ + H + 2 e⁻", "ωB97M-V": 11.41, "PBE0-D3(BJ)": 11.45, "r²SCAN-D4": 11.6, "B2GP-PLYP-D3(BJ)": 11.31, "CCSD(T)": 11.37}, {"member": "e⁻ + BiH3 → BiH2⁺ + H + 2 e⁻", "ωB97M-V": 10.64, "PBE0-D3(BJ)": 10.67, "r²SCAN-D4": 10.8, "B2GP-PLYP-D3(BJ)": 10.53, "CCSD(T)": 10.57}], "agreement": {"margin": 0.05, "all methods": {"on_each_member's_sign": {"agree": 29, "disagree": 0}, "on_each_pair's_order": {"agree": 379, "disagree": 13, "too_close_to_tell": 14}}, "PBE0-D3(BJ) against ωB97M-V": {"on_each_member's_sign": {"agree": 29, "disagree": 0}, "on_each_pair's_order": {"agree": 395, "disagree": 2, "too_close_to_tell": 9}, "mean_difference": -0.0214, "mean_absolute_difference_as_percent_of_the_mean_size": 0.8, "mean_absolute_difference_in_changes_between_members_as_percent_of_their_mean_size": 6.2}, "r²SCAN-D4 against ωB97M-V": {"on_each_member's_sign": {"agree": 29, "disagree": 0}, "on_each_pair's_order": {"agree": 388, "disagree": 6, "too_close_to_tell": 12}, "mean_difference": 0.135, "mean_absolute_difference_as_percent_of_the_mean_size": 1.5, "mean_absolute_difference_in_changes_between_members_as_percent_of_their_mean_size": 9.7}, "B2GP-PLYP-D3(BJ) against ωB97M-V": {"on_each_member's_sign": {"agree": 29, "disagree": 0}, "on_each_pair's_order": {"agree": 393, "disagree": 1, "too_close_to_tell": 12}, "mean_difference": -0.0859, "mean_absolute_difference_as_percent_of_the_mean_size": 0.9, "mean_absolute_difference_in_changes_between_members_as_percent_of_their_mean_size": 5.3}, "CCSD(T) against ωB97M-V": {"on_each_member's_sign": {"agree": 29, "disagree": 0}, "on_each_pair's_order": {"agree": 386, "disagree": 2, "too_close_to_tell": 18}, "mean_difference": 0.0472, "mean_absolute_difference_as_percent_of_the_mean_size": 0.8, "mean_absolute_difference_in_changes_between_members_as_percent_of_their_mean_size": 6.6}}}, {"quantity": "the threshold at 0 K of dissociative attachment, with the electron on what remains, in eV", "methods_and_checks": ["A threshold is the least energy that an electron has to bring for the parts at rest, with no barrier or resonance calculated, and a negative one means that the step gives out energy. Single points in PySCF, in a triple-zeta basis with diffuse functions (quadruple zeta for CCSD(T)), on ωB97X-D3(BJ) structures, with a shared spin–orbit shift and, unless the value is vertical, zero-point energy. A member may never have been made. Each ion has the lowest form that any start reached. Other isomers weren't searched for, and may lie lower. Thresholds of attachment aren't checked against measurements."], "members": [{"member": "e⁻ + ScH3 → ScH2⁻ + H", "note": "In ωB97M-V, ScH2⁻ is a mixture of spins (⟨S²⟩ is 0.46, against 0.00 for a pure singlet), and no energy is corrected for that.", "ωB97M-V": 2.34, "PBE0-D3(BJ)": 2.07, "r²SCAN-D4": 2.08, "B2GP-PLYP-D3(BJ)": 2.3, "CCSD(T)": 2.26}, {"member": "e⁻ + YH3 → YH2⁻ + H", "note": "In the reference determinant of CCSD(T), YH2⁻ is a mixture of spins (⟨S²⟩ is 0.41, against 0.00 for a pure singlet), which makes CCSD(T) less sure.", "ωB97M-V": 2.3, "PBE0-D3(BJ)": 2.13, "r²SCAN-D4": 2.06, "B2GP-PLYP-D3(BJ)": 2.14, "CCSD(T)": 2.04}, {"member": "e⁻ + LuH3 → LuH2⁻ + H", "ωB97M-V": 2.21, "PBE0-D3(BJ)": 2.04, "r²SCAN-D4": 2.15, "B2GP-PLYP-D3(BJ)": 2.1, "CCSD(T)": 1.94}, {"member": "e⁻ + TiH3 → TiH2⁻ + H", "note": "The doublet of TiH2⁻ lies too close to its quartet to be sure of its spin.", "ωB97M-V": 1.98, "PBE0-D3(BJ)": 1.75, "r²SCAN-D4": 1.85, "B2GP-PLYP-D3(BJ)": 1.96, "CCSD(T)": 2.05}, {"member": "e⁻ + ZrH3 → ZrH2⁻ + H", "note": "In the reference determinant of B2GP-PLYP-D3(BJ), ZrH2⁻ is a mixture of spins (⟨S²⟩ is 1.32, against 0.75 for a pure doublet), which makes B2GP-PLYP-D3(BJ) less sure.", "ωB97M-V": 2.42, "PBE0-D3(BJ)": 2.33, "r²SCAN-D4": 2.34, "B2GP-PLYP-D3(BJ)": 2.47, "CCSD(T)": 2.29}, {"member": "e⁻ + HfH3 → HfH2⁻ + H", "note": "In the reference determinant of B2GP-PLYP-D3(BJ), HfH2⁻ is a mixture of spins (⟨S²⟩ is 1.10, against 0.75 for a pure doublet), which makes B2GP-PLYP-D3(BJ) less sure.", "ωB97M-V": 2.61, "PBE0-D3(BJ)": 2.53, "r²SCAN-D4": 2.57, "B2GP-PLYP-D3(BJ)": 2.65, "CCSD(T)": 2.45}, {"member": "e⁻ + VH3 → VH2⁻ + H", "ωB97M-V": 1.5, "PBE0-D3(BJ)": 1.34, "r²SCAN-D4": 1.55, "B2GP-PLYP-D3(BJ)": 1.46, "CCSD(T)": 1.59}, {"member": "e⁻ + NbH3 → NbH2⁻ + H", "note": "NbH3 keeps 1 imaginary mode, of up to 93i cm⁻¹, which pushing the atoms that way didn't remove.", "ωB97M-V": 1.84, "PBE0-D3(BJ)": 1.57, "r²SCAN-D4": 1.56, "B2GP-PLYP-D3(BJ)": 1.8, "CCSD(T)": 1.74}, {"member": "e⁻ + TaH3 → TaH2⁻ + H", "note": "The methods disagree on the spin of TaH2⁻: the quintet is lower in PBE0-D3(BJ) and r²SCAN-D4, by up to 0.20 eV. The relaxed TaH2⁻ is taken as the triplet in every method. In the reference determinant of B2GP-PLYP-D3(BJ), TaH2⁻ is a mixture of spins (⟨S²⟩ is 2.36, against 2.00 for a pure triplet), which makes B2GP-PLYP-D3(BJ) less sure.", "ωB97M-V": 2.3, "PBE0-D3(BJ)": 2.26, "r²SCAN-D4": 2.34, "B2GP-PLYP-D3(BJ)": 2.34, "CCSD(T)": 2.14}, {"member": "e⁻ + MoH3 → MoH2⁻ + H", "ωB97M-V": 1.44, "PBE0-D3(BJ)": 1.34, "r²SCAN-D4": 1.47, "B2GP-PLYP-D3(BJ)": 1.44, "CCSD(T)": 1.34}, {"member": "e⁻ + WH3 → WH2⁻ + H", "ωB97M-V": 2.19, "PBE0-D3(BJ)": 2.04, "r²SCAN-D4": 2.17, "B2GP-PLYP-D3(BJ)": 2.22, "CCSD(T)": 2.07}, {"member": "e⁻ + ReH3 → ReH2⁻ + H", "note": "The triplet of ReH3 lies too close to its quintet to be sure of its spin.", "ωB97M-V": 1.11, "PBE0-D3(BJ)": 1.36, "r²SCAN-D4": 1.55, "B2GP-PLYP-D3(BJ)": 1.18, "CCSD(T)": 1.17}, {"member": "e⁻ + RuH3 → RuH2⁻ + H", "ωB97M-V": 1.45, "PBE0-D3(BJ)": 1.55, "r²SCAN-D4": 1.77, "B2GP-PLYP-D3(BJ)": 1.47, "CCSD(T)": 1.5}, {"member": "e⁻ + OsH3 → OsH2⁻ + H", "ωB97M-V": 1.52, "PBE0-D3(BJ)": 1.67, "r²SCAN-D4": 1.83, "B2GP-PLYP-D3(BJ)": 1.59, "CCSD(T)": 1.56}, {"member": "e⁻ + IrH3 → IrH2⁻ + H", "note": "The methods disagree on the spin of IrH2⁻: the triplet is lower in ωB97M-V, by up to 0.03 eV. The relaxed IrH2⁻ is taken as the singlet in every method.", "ωB97M-V": 2.37, "PBE0-D3(BJ)": 2.25, "r²SCAN-D4": 2.29, "B2GP-PLYP-D3(BJ)": 2.11, "CCSD(T)": 2.15}, {"member": "e⁻ + BH3 → BH2⁻ + H", "note": "The singlet of BH2⁻ lies too close to its triplet to be sure of its spin.", "ωB97M-V": 4.25, "PBE0-D3(BJ)": 3.91, "r²SCAN-D4": 3.8, "B2GP-PLYP-D3(BJ)": 4.26, "CCSD(T)": 4.22}, {"member": "e⁻ + AlH3 → AlH2⁻ + H", "ωB97M-V": 2.53, "PBE0-D3(BJ)": 2.38, "r²SCAN-D4": 2.48, "B2GP-PLYP-D3(BJ)": 2.58, "CCSD(T)": 2.48}, {"member": "e⁻ + GaH3 → GaH2⁻ + H", "ωB97M-V": 2.22, "PBE0-D3(BJ)": 2.16, "r²SCAN-D4": 2.21, "B2GP-PLYP-D3(BJ)": 2.28, "CCSD(T)": 2.25}, {"member": "e⁻ + InH3 → InH2⁻ + H", "ωB97M-V": 1.71, "PBE0-D3(BJ)": 1.59, "r²SCAN-D4": 1.62, "B2GP-PLYP-D3(BJ)": 1.63, "CCSD(T)": 1.63}, {"member": "e⁻ + CH3 → CH2⁻ + H", "ωB97M-V": 4.06, "PBE0-D3(BJ)": 4.08, "r²SCAN-D4": 4.09, "B2GP-PLYP-D3(BJ)": 4.11, "CCSD(T)": 4.07}, {"member": "e⁻ + SiH3 → SiH2⁻ + H", "ωB97M-V": 1.84, "PBE0-D3(BJ)": 1.79, "r²SCAN-D4": 1.84, "B2GP-PLYP-D3(BJ)": 1.92, "CCSD(T)": 1.86}, {"member": "e⁻ + GeH3 → GeH2⁻ + H", "ωB97M-V": 1.35, "PBE0-D3(BJ)": 1.29, "r²SCAN-D4": 1.31, "B2GP-PLYP-D3(BJ)": 1.38, "CCSD(T)": 1.38}, {"member": "e⁻ + SnH3 → SnH2⁻ + H", "ωB97M-V": 0.9, "PBE0-D3(BJ)": 0.8, "r²SCAN-D4": 0.81, "B2GP-PLYP-D3(BJ)": 0.83, "CCSD(T)": 0.84}, {"member": "e⁻ + PbH3 → PbH2⁻ + H", "ωB97M-V": 0.38, "PBE0-D3(BJ)": 0.28, "r²SCAN-D4": 0.28, "B2GP-PLYP-D3(BJ)": 0.23, "CCSD(T)": 0.28}, {"member": "e⁻ + NH3 → NH2⁻ + H", "ωB97M-V": 3.87, "PBE0-D3(BJ)": 3.87, "r²SCAN-D4": 3.83, "B2GP-PLYP-D3(BJ)": 3.81, "CCSD(T)": 3.81}, {"member": "e⁻ + PH3 → PH2⁻ + H", "ωB97M-V": 2.28, "PBE0-D3(BJ)": 2.22, "r²SCAN-D4": 2.23, "B2GP-PLYP-D3(BJ)": 2.28, "CCSD(T)": 2.25}, {"member": "e⁻ + AsH3 → AsH2⁻ + H", "ωB97M-V": 1.91, "PBE0-D3(BJ)": 1.87, "r²SCAN-D4": 1.89, "B2GP-PLYP-D3(BJ)": 1.9, "CCSD(T)": 1.89}, {"member": "e⁻ + SbH3 → SbH2⁻ + H", "ωB97M-V": 1.46, "PBE0-D3(BJ)": 1.41, "r²SCAN-D4": 1.45, "B2GP-PLYP-D3(BJ)": 1.46, "CCSD(T)": 1.44}, {"member": "e⁻ + BiH3 → BiH2⁻ + H", "ωB97M-V": 1.18, "PBE0-D3(BJ)": 1.16, "r²SCAN-D4": 1.21, "B2GP-PLYP-D3(BJ)": 1.17, "CCSD(T)": 1.17}], "agreement": {"margin": 0.05, "all methods": {"on_each_member's_sign": {"agree": 29, "disagree": 0}, "on_each_pair's_order": {"agree": 341, "disagree": 30, "too_close_to_tell": 35}}, "PBE0-D3(BJ) against ωB97M-V": {"on_each_member's_sign": {"agree": 29, "disagree": 0}, "on_each_pair's_order": {"agree": 364, "disagree": 8, "too_close_to_tell": 34}, "mean_difference": -0.0855, "mean_absolute_difference_as_percent_of_the_mean_size": 5.9, "mean_absolute_difference_in_changes_between_members_as_percent_of_their_mean_size": 14.2}, "r²SCAN-D4 against ωB97M-V": {"on_each_member's_sign": {"agree": 29, "disagree": 0}, "on_each_pair's_order": {"agree": 360, "disagree": 17, "too_close_to_tell": 29}, "mean_difference": -0.0307, "mean_absolute_difference_as_percent_of_the_mean_size": 5.7, "mean_absolute_difference_in_changes_between_members_as_percent_of_their_mean_size": 18.9}, "B2GP-PLYP-D3(BJ) against ωB97M-V": {"on_each_member's_sign": {"agree": 29, "disagree": 0}, "on_each_pair's_order": {"agree": 372, "disagree": 6, "too_close_to_tell": 28}, "mean_difference": -0.0155, "mean_absolute_difference_as_percent_of_the_mean_size": 2.8, "mean_absolute_difference_in_changes_between_members_as_percent_of_their_mean_size": 9.0}, "CCSD(T) against ωB97M-V": {"on_each_member's_sign": {"agree": 29, "disagree": 0}, "on_each_pair's_order": {"agree": 368, "disagree": 5, "too_close_to_tell": 33}, "mean_difference": -0.0572, "mean_absolute_difference_as_percent_of_the_mean_size": 4.1, "mean_absolute_difference_in_changes_between_members_as_percent_of_their_mean_size": 11.5}}}]}